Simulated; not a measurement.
{"formula": "K2LiBiCl6", "space_group": "P2_1/c", "property": "orbital make-up of the electronic states", "method": {"name": "r²SCAN+rVV10, with Löwdin's projections of the states", "program": "our DFT code", "known_error": "In our tests on 61 crystals, our DFT code and VASP agreed within 0.05 eV on a centre and 1 point on a share nine times in ten, but another choice of orbitals often changes a share by 10 to 60% of itself, and typically moves a centre by 0.1 eV, or by 0.3 for an early metal's d and 0.7 for a metal's p."}, "notes": ["Our DFT code projects the states on free atoms' orbitals, made orthogonal by Löwdin's method, and our own script averages over energy, so counts and shares are approximate.", "A shell's centre is the mean energy of the middle 80% of its filled states, over all its element's atoms, and its marks are the means around their 10% and 90% points. Its count includes its share of the bonds, so a formally empty shell has one too.", "Energies are from the valence-band top, and states are counted down to −17 eV. A shell may have gaps between its marks, so its centre is a mean and needn't be a level. Weight in a distant band can pull a mark far out, and the centre too.", "The shares of the highest filled and the lowest empty state are means over any states that are degenerate with them. Those within 0.3 eV can differ, since a flatter band nearby can outweigh that state.", "The rest of the states lies in shells that aren't named, such as most elements' outer s, or in no orbital, as between the atoms. Most metals' empty p shells aren't projected on, so their neighbours' counts and shares take in part of that weight.", "These states are calculated without spin–orbit coupling, which would split Bi 6p.", "The remaining notes are on the crystal's structure and ground state.", "Without spin–orbit coupling, the gap in r²SCAN+rVV10 of a compound of Pb, Bi or Po can be far wider than the real one, as it is in PbTe and Bi₂Te₃.", "With spin–orbit coupling a gap in r²SCAN+rVV10 is usually too narrow, so it needn't be nearer the real one than the gap without."], "values": {"filled_shells": {"K 3p": {"electrons_per_atom": 6.0, "centre_eV": -11.54, "lower_mark_eV": -11.6, "upper_mark_eV": -11.5}, "Bi 6s": {"electrons_per_atom": 2.0, "centre_eV": -8.69, "lower_mark_eV": -12.9, "upper_mark_eV": -0.9}, "Bi 6p": {"electrons_per_atom": 1.8, "centre_eV": null, "lower_mark_eV": null, "upper_mark_eV": -2.7}, "Cl 3p": {"electrons_per_atom": 5.6, "centre_eV": -1.54, "lower_mark_eV": -3.1, "upper_mark_eV": -0.7}}, "shares_within_0.3_eV_of_the_valence_band_top_percent": {"Cl 3p": 85, "Bi 6s": 14, "the rest": 1}, "shares_within_0.3_eV_of_the_conduction_band_bottom_percent": {"Bi 6p": 63, "Cl 3p": 21, "the rest": 17}, "shares_of_the_highest_filled_state_percent": {"Cl 3p": 84, "Bi 6s": 15, "the rest": 1}, "shares_of_the_lowest_empty_state_percent": {"Bi 6p": 63, "Cl 3p": 17, "the rest": 21}}, "structure": {"cell": {"a": 7.046, "b": 7.41, "c": 12.282, "beta": 124.49}, "sites": [["K", "4e", 0.2245, 0.0749, 0.7482], ["Li", "2a", 0, 0, 0], ["Bi", "2d", 0.5, 0, 0.5], ["Cl", "4e", 0.139, 0.2025, 0.4518], ["Cl", "4e", 0.2553, 0.6931, 0.4541], ["Cl", "4e", 0.3352, 0.0187, 0.241]], "relaxed_in": "r²SCAN+rVV10", "starting_structure": "a calculated one from the Alexandria database"}, "ground_state": {"method": "r²SCAN+rVV10", "program": "our DFT code", "energy_above_hull_meV_per_atom": 25, "magnetic_order": "none"}, "notes_on_the_results": {"notes": ["Part of Bi 6p lies far down, among the s bands, which pull its lower mark down to −13.9 eV, and can pull its centre too, which comes out at −4.61 eV, so neither is given as a value.", "The highest energy at which K 3p holds most of the states is −11.45 eV, and the next band begins 2.10 eV above that."]}, "run_times": {"this_property": ["Our DFT code, r²SCAN+rVV10 single point with density of states (20 atoms, 48 k-points, 384-point k-mesh for the density of states): 76 s on 16 vCPUs (Intel Xeon)."]}}